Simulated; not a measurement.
{"formula": "Ge4Se3S", "space_group": "P-1", "property": "a dopant's or impurity's charge states, levels and formation energy", "of": {"defect": "B on S's site"}, "series": ["Guests on S's site in Ge4Se3S (P-1)", "B on S's site in different crystals"], "results": {"r²SCAN+rVV10": {"method": {"name": "r²SCAN+rVV10 supercell at one k-point, searched from several starting structures in PBEsol, corrected for its size, and set against HSE06's band edges, with the energies of the states that are stable or nearly so from a larger supercell of 144 atoms at four k-points", "program": "VASP 6.6.1 for the supercells and the alignment of the band edges, and our DFT code for the host's permittivities, gap in HSE06 and competing phases, with our own scripts for the search, the relaxations and the size correction", "known_error": "As it's run here, against 16 measured levels of s and p elements on a site (12 in Si or Ge), this method was 0.09 eV off on average, or 7% of the gap (34% at worst), where guessing mid-gap is 31% off. That passed our mark. It gave no value for 2 more. The tests of the method as it's run here weren't blind: the calculation, and our rules for which values count, were refined after results on those cases had been seen, though nothing was fitted to them. Formation energies were checked only for 8 interstitial 3d metals in Si, and were 0.43 eV (16%) from measured ones on average, and mostly too low.", "formation_energies": "They are VASP's, all raised by 0.06 eV, which is our DFT code's difference from it on single points at a charge of −2, each with its own elements. That is because VASP's PAW files here are lighter."}, "values": {"host_band_gap_in_HSE06_eV": 1.46, "stable_charges": [1, -1, -2, -3], "transition_levels": [{"charges": "+1/-1", "above_valence_band_eV": 0.26, "below_conduction_band_eV": 1.2}, {"charges": "-1/-2", "above_valence_band_eV": 0.7, "below_conduction_band_eV": 0.75}, {"charges": "-2/-3", "above_valence_band_eV": 0.96, "below_conduction_band_eV": 0.49}], "formation_energy_with_fermi_level_at_valence_band_top_eV": {"+3": 3.37, "+2": 3.47, "+1": 3.34, "0": 3.78, "-1": 3.86, "-2": 4.56, "-3": 5.53}, "formation_energy_with_fermi_level_in_mid_gap_eV": 3.11, "growth_for_these_energies": {"favours_the_defect": "most", "chemical_potentials_from_elements_at_0_K_eV": {"B": -0.38, "S": -0.6}, "in_equilibrium_with": ["the phases into which the crystal would decompose, in its place", "elemental Ge", "solid GeS₂ from the Materials Project", "solid BS from our own calculations"]}, "unpaired_electrons": {"+1": 0, "-1": 0, "-2": 1, "-3": 0}}, "bader_charges": {"method": "Bader's partition of r²SCAN+rVV10's density in our DFT code, on VASP's structures and spins, in units of e. They are usually much smaller than formal charges.", "by_the_cell's_charge": {"+1": {"guest": -0.17, "atom_that_it_replaces": -0.86, "nearest_neighbours": [{"element": "Ge", "count": 3, "mean_charge": 0.57, "in_the_perfect_crystal": 0.74}, {"element": "Se", "count": 1, "mean_charge": -0.61, "in_the_perfect_crystal": -0.68}]}, "−1": {"guest": -0.59, "atom_that_it_replaces": -0.86, "nearest_neighbours": [{"element": "Ge", "count": 4, "mean_charge": 0.54, "in_the_perfect_crystal": 0.74}]}, "−2": {"guest": -0.66, "atom_that_it_replaces": -0.86, "nearest_neighbours": [{"element": "Ge", "count": 4, "mean_charge": 0.49, "in_the_perfect_crystal": 0.74}]}, "−3": {"guest": -0.75, "atom_that_it_replaces": -0.86, "nearest_neighbours": [{"element": "Ge", "count": 4, "mean_charge": 0.44, "in_the_perfect_crystal": 0.74}]}}}, "second_code": {"method": "Our DFT code repeated the stable states in r²SCAN+rVV10 as single points on VASP's structures and spins, with its own PAW files and its own energies of the elements. It then searched each for a lower electronic state, with the spin free and the atoms held. The structures, the band edges, any change in a larger supercell and any hydrogen-like estimate are taken from the first calculation, so those aren't checked.", "levels_above_valence_band": {"(+1/−1)": {"VASP_eV": 0.26, "dft_eV": 0.26, "difference_as_percent_of_the_gap": 0.1}, "(−1/−2)": {"VASP_eV": 0.7, "dft_eV": 0.72, "difference_as_percent_of_the_gap": 1.0}, "(−2/−3)": {"VASP_eV": 0.96, "dft_eV": 0.98, "difference_as_percent_of_the_gap": 1.0}}, "formation_energy_from_the_elements_in_mid_gap": {"VASP_eV": 3.27, "dft_eV": 3.33, "difference_as_percent": 1.8}, "search_by_charge": {"+1": "It found no state more than 0.05 eV lower.", "−1": "It found no state more than 0.05 eV lower.", "−2": "It found no state more than 0.05 eV lower.", "−3": "It found no state more than 0.05 eV lower."}}, "g0w0": {"method": "Our DFT code ran G₀W₀ from r²SCAN, without spin–orbit coupling, on the host's own cell, with a k-mesh of 3×3×2, and on the defect's closed shells, with the supercell's 64 sites and one k-point. A closed shell's quasiparticle gives the level with the atoms held, and our own code corrects that for the cell's size, taking its charge as a point. VASP's energy of the relaxation that follows is added where an electron leaves, and subtracted where one arrives. A level that takes several electrons at once is the mean of its steps. These levels weren't converged in the cell's size or checked against measurements, and a d or f level can depend strongly on the functional from which G₀W₀ starts.", "host's_gap_eV": 1.6, "levels": {"(+1/−1)": {"r²SCAN+rVV10's_level_as_percent_of_HSE06's_gap": 18, "G₀W₀'s_level_above_its_valence_band_eV": 0.38, "as_percent_of_its_gap": 24, "steps": [{"from_charge": 1, "to_charge": 0, "G₀W₀'s_level_with_the_atoms_held_eV": 1.11, "r²SCAN+rVV10's_relaxation_energy_eV": 0.46, "change_in_a_larger_supercell_eV": -0.05}, {"from_charge": -1, "to_charge": 0, "G₀W₀'s_level_with_the_atoms_held_eV": 0.2, "r²SCAN+rVV10's_relaxation_energy_eV": -0.01, "change_in_a_larger_supercell_eV": -0.03}]}, "(−1/−2)": {"r²SCAN+rVV10's_level_as_percent_of_HSE06's_gap": 48, "G₀W₀'s_level_above_its_valence_band_eV": 0.84, "as_percent_of_its_gap": 53, "steps": [{"from_charge": -1, "to_charge": -2, "G₀W₀'s_level_with_the_atoms_held_eV": 1.03, "r²SCAN+rVV10's_relaxation_energy_eV": 0.19}]}, "(−2/−3)": {"r²SCAN+rVV10's_level_as_percent_of_HSE06's_gap": 66, "G₀W₀'s_level_above_its_valence_band_eV": 1.09, "as_percent_of_its_gap": 68, "steps": [{"from_charge": -3, "to_charge": -2, "G₀W₀'s_level_with_the_atoms_held_eV": 0.88, "r²SCAN+rVV10's_relaxation_energy_eV": 0.19, "change_in_a_larger_supercell_eV": 0.02}]}}}}, "HSE06": {"method": {"name": "HSE06 supercell at one k-point, with the atoms relaxed from where r²SCAN+rVV10 left them after a search in PBEsol, and corrected for its size, with r²SCAN+rVV10's changes of energy in a larger supercell of 144 atoms at four k-points", "program": "Our DFT code, after the semilocal runs in VASP 6.6.1, with our own scripts for the search, the relaxations and the size correction", "known_error": "As it's run here, against 18 measured levels of s and p elements on a site (13 in Si or Ge), this method was 0.08 eV off on average, or 9% of the gap (36% at worst), and mostly too high, where guessing mid-gap is 32% off. That passed our mark. The tests of the method as it's run here weren't blind: the calculation, and our rules for which values count, were refined after results on those cases had been seen, though nothing was fitted to them."}, "values": {"host_band_gap_eV": 1.47, "stable_charges": [3, 1, -1, -2, -3], "further_charges_may_be_stable": true, "transition_levels": [{"charges": "+3/+1", "above_valence_band_eV": 0.08, "below_conduction_band_eV": 1.39}, {"charges": "+1/-1", "above_valence_band_eV": 0.41, "below_conduction_band_eV": 1.05}, {"charges": "-1/-2", "above_valence_band_eV": 0.73, "below_conduction_band_eV": 0.74}, {"charges": "-2/-3", "above_valence_band_eV": 0.97, "below_conduction_band_eV": 0.49}], "capture_of_a_carrier": {"check_of_the_relaxation_energy": {"method": "r²SCAN+rVV10 in VASP, on its own structures, corrected for each cell's size", "in_the_first_supercell_at_one_k_point_eV": 0.19, "in_144_atoms_with_four_k_points_eV": 0.18}, "charge_before": -1, "captures": "electron", "zero_phonon_line_eV": 0.74, "relaxation_energy_eV": 0.21, "mean_phonon_energy_meV": 30, "huang_rhys_factor": 7.2, "classical_barrier_to_nonradiative_capture_eV": 0.33, "emission_peak_if_radiative_eV": 0.53, "emission_width_at_300_K_eV": 0.26}}}, "DD-RSH-CAM": {"method": {"name": "DD-RSH-CAM supercell at one k-point, with the atoms relaxed from where r²SCAN+rVV10 left them after a search in PBEsol, and corrected for its size, with r²SCAN+rVV10's changes of energy in a larger supercell of 144 atoms at four k-points", "program": "Our DFT code, after the semilocal runs in VASP 6.6.1, with our own scripts for the search, the relaxations and the size correction", "known_error": "As it's run here, against 16 measured levels of s and p elements on a site (13 in Si or Ge), this method was 0.10 eV off on average, or 10% of the gap (42% at worst), and mostly too high, where guessing mid-gap is 31% off. That passed our mark. It gave no value for 2 more. The tests of the method as it's run here weren't blind: the calculation, and our rules for which values count, were refined after results on those cases had been seen, though nothing was fitted to them."}, "values": {"host_band_gap_eV": 1.41, "stable_charges": [3, 1, -1, -2, -3], "further_charges_may_be_stable": true, "transition_levels": [{"charges": "+3/+1", "above_valence_band_eV": 0.08, "below_conduction_band_eV": 1.33}, {"charges": "+1/-1", "above_valence_band_eV": 0.38, "below_conduction_band_eV": 1.04}, {"charges": "-1/-2", "above_valence_band_eV": 0.75, "below_conduction_band_eV": 0.67}, {"charges": "-2/-3", "above_valence_band_eV": 0.99, "below_conduction_band_eV": 0.43}], "capture_of_a_carrier": {"check_of_the_relaxation_energy": {"method": "r²SCAN+rVV10 in VASP, on its own structures, corrected for each cell's size", "in_the_first_supercell_at_one_k_point_eV": 0.14, "in_144_atoms_with_four_k_points_eV": 0.16}, "charge_before": -2, "captures": "hole", "zero_phonon_line_eV": 0.75, "relaxation_energy_eV": 0.16, "mean_phonon_energy_meV": 27, "huang_rhys_factor": 6.0, "classical_barrier_to_nonradiative_capture_eV": 0.53, "emission_peak_if_radiative_eV": 0.59, "emission_width_at_300_K_eV": 0.22}}}}, "formation_energy_from_the_elements_in_mid_gap": {"about": "The guest comes from its element at 0 K, and any atom that it replaces returns to its own, so no compound limits their chemical potentials. The Fermi level is in the middle of HSE06's gap, and each method has its own lowest charge there. The elements have r²SCAN's structures and magnetic orders in each method, but for weak moments and moves worth under 0.05 eV, and any change that r²SCAN found in a larger supercell is added in each. Unless it's noted otherwise, the r²SCAN and rev-vdW-DF2 values are VASP's, shifted by our DFT code's difference from it on single points in r²SCAN. The HSE06 value comes from the same code and supercells as its levels, with no dispersion forces. The rev-vdW-DF2 value comes from single points in VASP on r²SCAN's structures and spins, at each charge within 0.5 eV of the lowest in r²SCAN. HSE06's and rev-vdW-DF2's formation energies haven't been checked against measurements. The charge in mid-gap is −2 in r²SCAN+rVV10, −2 in HSE06, −1 in rev-vdW-DF2.", "r²SCAN+rVV10": {"program": "VASP, shifted towards our DFT code", "charge": -2, "energy_eV": 3.33}, "HSE06": {"program": "our DFT code", "charge": -2, "energy_eV": 3.47, "by_charge_with_fermi_level_at_valence_band_top_eV": {"+3": 3.23, "+1": 3.39, "−1": 4.21, "−2": 4.94, "−3": 5.91}}, "rev-vdW-DF2": {"program": "VASP, shifted towards our DFT code", "charge": -1, "energy_eV": 3.36}, "agreement": {"on_the_sign": "they agree", "spread_eV": 0.14, "spread_as_percent_of_the_mean_size": 4}}, "explaining_quantities": {"about": "These are for the first supercell, and the charges that came out stable, except those whose energy is only an estimate. Each functional relaxes from the last one's structure, and stops once it's predicted to gain under 8 meV more (16 in r²SCAN, after its first step), so distances may be a few hundredths of an Å off its own minimum, or still the last one's. One k-point can split bonds that should be equal, by as much as 6% for a soft centre in a narrow gap, and so a splitting of that size doesn't show a real distortion. A guest's move off its site may be false too. Orbitals are Kohn–Sham ones at the supercell's one k-point, which misses the band edges, and count from that functional's own valence-band top with no correction for the cell's charge, so they aren't transition levels. The nearest atoms needn't all be bonded.", "host_band_edges_on_r²SCAN+rVV10's_structure_with_the_mean_potentials_aligned": {"r²SCAN+rVV10": {"valence_band_top_eV": 0.0, "conduction_band_bottom_eV": 1.1}, "HSE06": {"valence_band_top_eV": -0.16, "conduction_band_bottom_eV": 1.3}}, "host_static_permittivity_in_r²SCAN_principal_values": [17.0, 17.6, 21.9], "r²SCAN+rVV10": {"moments_and_shares": "within VASP's atomic spheres", "nearest_atoms_of_the_replaced_atom_Å": {"Ge": [2.44, 2.44, 2.44]}, "by_charge": {"+1": {"nearest_atoms_Å": {"Ge": [2.03, 2.13, 2.19], "Se": [2.11]}, "guest_off_its_site_Å": 1.16, "largest_move_of_a_host_atom_Å": 0.89, "the_cell's_moment_μB": 0, "highest_filled_orbital": {"eV": -0.09, "percent_on_the_guest": 4}, "lowest_empty_orbital": {"eV": 0.86, "percent_on_the_guest": 3}}, "-1": {"nearest_atoms_Å": {"Ge": [2.12, 2.12, 2.12, 2.2]}, "guest_off_its_site_Å": 0.22, "largest_move_of_a_host_atom_Å": 1.28, "the_cell's_moment_μB": 0, "highest_filled_orbital": {"eV": -0.07, "percent_on_the_guest": 4}, "lowest_empty_orbital": {"eV": 0.47, "percent_on_the_guest": 13}}, "-2": {"nearest_atoms_Å": {"Ge": [2.12, 2.12, 2.12, 2.13]}, "guest_off_its_site_Å": 0.2, "largest_move_of_a_host_atom_Å": 1.31, "the_cell's_moment_μB": 1, "moment_on_the_guest_μB": 0.12, "highest_filled_orbital": {"eV": 0.23, "percent_on_the_guest": 11}, "lowest_empty_orbital": {"eV": 0.59, "percent_on_the_guest": 13}}, "-3": {"nearest_atoms_Å": {"Ge": [2.08, 2.1, 2.11, 2.12]}, "guest_off_its_site_Å": 0.21, "largest_move_of_a_host_atom_Å": 1.38, "the_cell's_moment_μB": 0, "highest_filled_orbital": {"eV": 0.29, "percent_on_the_guest": 11}, "lowest_empty_orbital": {"eV": 1.29, "percent_on_the_guest": 0}}}}, "HSE06": {"moments_and_shares": "Hirshfeld's and Voronoi's, in our DFT code", "nearest_atoms_of_the_replaced_atom_Å": {"Ge": [2.43, 2.43, 2.43]}, "by_charge": {"+3": {"nearest_atoms_Å": {"Se": [2.03, 2.05], "Ge": [2.03, 2.23]}, "guest_off_its_site_Å": 1.96, "largest_move_of_a_host_atom_Å": 1.23, "the_cell's_moment_μB": 0, "highest_filled_orbital": {"eV": -0.11, "percent_on_the_guest": 4}, "lowest_empty_orbital": {"eV": 1.41, "percent_on_the_guest": 5}}, "+1": {"nearest_atoms_Å": {"Ge": [2.01, 2.13, 2.19], "Se": [2.11]}, "guest_off_its_site_Å": 1.13, "largest_move_of_a_host_atom_Å": 0.92, "the_cell's_moment_μB": 0, "highest_filled_orbital": {"eV": -0.05, "percent_on_the_guest": 6}, "lowest_empty_orbital": {"eV": 1.24, "percent_on_the_guest": 4}}, "-1": {"nearest_atoms_Å": {"Ge": [2.1, 2.11, 2.11, 2.22]}, "guest_off_its_site_Å": 0.24, "largest_move_of_a_host_atom_Å": 1.29, "the_cell's_moment_μB": 0, "highest_filled_orbital": {"eV": -0.07, "percent_on_the_guest": 4}, "lowest_empty_orbital": {"eV": 0.8, "percent_on_the_guest": 16}}, "-2": {"nearest_atoms_Å": {"Ge": [2.1, 2.12, 2.12, 2.14]}, "guest_off_its_site_Å": 0.21, "largest_move_of_a_host_atom_Å": 1.32, "the_cell's_moment_μB": 1, "moment_on_the_guest_μB": 0.16, "highest_filled_orbital": {"eV": 0.25, "percent_on_the_guest": 13}, "lowest_empty_orbital": {"eV": 0.88, "percent_on_the_guest": 16}}, "-3": {"nearest_atoms_Å": {"Ge": [2.09, 2.09, 2.11, 2.12]}, "guest_off_its_site_Å": 0.22, "largest_move_of_a_host_atom_Å": 1.37, "the_cell's_moment_μB": 0, "highest_filled_orbital": {"eV": 0.31, "percent_on_the_guest": 13}, "lowest_empty_orbital": {"eV": 1.68, "percent_on_the_guest": 1}}}}, "DD-RSH-CAM": {"moments_and_shares": "Hirshfeld's and Voronoi's, in our DFT code", "nearest_atoms_of_the_replaced_atom_Å": {"Ge": [2.44, 2.44, 2.44]}, "by_charge": {"+3": {"nearest_atoms_Å": {"Se": [2.03, 2.06], "Ge": [2.05, 2.24]}, "guest_off_its_site_Å": 1.97, "largest_move_of_a_host_atom_Å": 1.21, "the_cell's_moment_μB": 0, "highest_filled_orbital": {"eV": -0.11, "percent_on_the_guest": 4}, "lowest_empty_orbital": {"eV": 1.38, "percent_on_the_guest": 5}}, "+1": {"nearest_atoms_Å": {"Ge": [2.02, 2.14, 2.19], "Se": [2.11]}, "guest_off_its_site_Å": 1.15, "largest_move_of_a_host_atom_Å": 0.89, "the_cell's_moment_μB": 0, "highest_filled_orbital": {"eV": -0.05, "percent_on_the_guest": 6}, "lowest_empty_orbital": {"eV": 1.22, "percent_on_the_guest": 4}}, "-1": {"nearest_atoms_Å": {"Ge": [2.11, 2.12, 2.12, 2.22]}, "guest_off_its_site_Å": 0.23, "largest_move_of_a_host_atom_Å": 1.29, "the_cell's_moment_μB": 0, "highest_filled_orbital": {"eV": -0.05, "percent_on_the_guest": 4}, "lowest_empty_orbital": {"eV": 0.81, "percent_on_the_guest": 16}}, "-2": {"nearest_atoms_Å": {"Ge": [2.11, 2.12, 2.12, 2.15]}, "guest_off_its_site_Å": 0.21, "largest_move_of_a_host_atom_Å": 1.31, "the_cell's_moment_μB": 1, "moment_on_the_guest_μB": 0.15, "highest_filled_orbital": {"eV": 0.26, "percent_on_the_guest": 13}, "lowest_empty_orbital": {"eV": 0.89, "percent_on_the_guest": 15}}, "-3": {"nearest_atoms_Å": {"Ge": [2.09, 2.1, 2.11, 2.12]}, "guest_off_its_site_Å": 0.22, "largest_move_of_a_host_atom_Å": 1.35, "the_cell's_moment_μB": 0, "highest_filled_orbital": {"eV": 0.31, "percent_on_the_guest": 13}, "lowest_empty_orbital": {"eV": 1.63, "percent_on_the_guest": 1}}}}}, "structure": {"host": {"relaxed_in": "r²SCAN+rVV10", "relaxed_by": "our DFT code", "cell": {"a": 5.879, "b": 5.879, "c": 11.485, "alpha": 101.76, "beta": 102.22, "gamma": 100.71}, "sites": [["Ge", "2i", 0.1277, 0.246, 0.1248], ["Ge", "2i", 0.2418, 0.616, 0.6208], ["Ge", "2i", 0.2437, 0.8702, 0.3798], ["Ge", "2i", 0.3627, 0.2547, 0.8678], ["Se", "2i", 0.2075, 0.697, 0.1512], ["Se", "2i", 0.2975, 0.8064, 0.8498], ["Se", "2i", 0.3033, 0.2989, 0.3545], ["S", "2i", 0.1889, 0.2112, 0.6502]], "starting_structure": "an ordered model of a disordered alloy, made by putting other elements into a structure from the Materials Project or the Crystallography Open Database and relaxing it with the learned potential PET-OMat"}, "defect_in_r²SCAN+rVV10": {"supercell_vectors_Å": [[-11.759, 0.017, -0.021], [3.539, -2.952, -10.849], [-3.71, -11.548, 0.007]], "the_16_nearest_atoms_from_the_guest_by_charge_Å": {"+1": [["Ge", 1.12, -1.34, 1.04], ["Se", -0.02, 1.48, 1.5], ["Ge", 0.8, 1.29, -1.49], ["Ge", -1.91, -0.84, -0.69], ["Se", -2.58, -0.96, 1.78], ["Se", -2.92, 1.87, -0.44], ["Ge", -2.52, 1.53, 2.1], ["Se", 3.08, 1.95, -0.59], ["Ge", -1.58, 0.87, -3.41], ["Se", 3.38, -0.92, 1.69], ["Se", 1.03, -3.66, 1.56], ["Se", 1.88, 0.3, -3.66], ["Se", -1.81, -3.68, -0.58], ["Ge", 3.3, 1.64, 1.94], ["Ge", 4.05, -1.39, -0.88], ["Ge", 1.89, -2.24, -3.42]], "-1": [["Ge", -2.05, -0.49, -0.15], ["Ge", 0.16, 2.11, -0.11], ["Ge", 1.0, -0.84, -1.67], ["Ge", 0.42, -0.31, 2.13], ["S", -0.99, -1.61, -2.95], ["Se", 1.43, 1.34, -2.98], ["Se", -2.76, -0.2, 2.33], ["Se", -0.24, 2.77, 2.34], ["Se", 0.7, -2.87, 2.16], ["Ge", 1.2, -3.46, -0.31], ["Ge", 3.65, -0.49, -0.21], ["Ge", -1.94, 1.71, -2.68], ["Se", -2.23, -3.0, 0.11], ["Se", 3.02, -0.09, 2.23], ["Se", 2.57, 2.76, 0.09], ["Se", -3.2, 2.72, 0.23]], "-2": [["Ge", -2.06, -0.45, -0.22], ["Ge", 1.01, -0.86, -1.66], ["Ge", 0.08, 2.11, -0.21], ["Ge", 0.41, -0.32, 2.07], ["S", -1.02, -1.63, -2.99], ["Se", -2.77, -0.19, 2.29], ["Se", -0.26, 2.78, 2.29], ["Se", 1.45, 1.36, -3.02], ["Ge", 1.17, -3.45, -0.25], ["Ge", 3.61, -0.46, -0.18], ["Se", 0.69, -2.89, 2.2], ["Ge", -1.94, 1.71, -2.67], ["Se", -2.22, -3.03, 0.07], ["Se", 3.01, -0.1, 2.25], ["Se", 2.59, 2.74, 0.06], ["Se", -3.22, 2.72, 0.18]], "-3": [["Ge", 1.05, -0.88, -1.57], ["Ge", 0.42, -0.34, 2.03], ["Ge", 0.02, 2.09, -0.3], ["Ge", -2.06, -0.4, -0.28], ["Ge", 3.55, -0.44, -0.1], ["Se", -0.3, 2.78, 2.25], ["S", -1.05, -1.67, -3.02], ["Se", -2.8, -0.15, 2.27], ["Ge", 1.13, -3.42, -0.17], ["Se", 1.48, 1.4, -3.04], ["Ge", -1.89, 1.63, -2.75], ["Se", -2.22, -3.06, 0.07], ["Se", 0.7, -2.93, 2.27], ["Se", 2.63, 2.74, 0.07], ["Se", 3.02, -0.1, 2.32], ["Se", -3.25, 2.73, 0.17]]}}}, "notes": {"on all the methods": ["Charges from +3 to −3 were calculated, in a supercell of 64 atoms whose images lie 11.8 Å apart. There, at one mean-value k-point, away from Γ, VASP relaxed 141 defect structures with PBEsol, and then, with r²SCAN+rVV10, the best at each charge that the defect held. A relaxation stops, often at its first step in the second functional, once it is predicted to gain under 4 meV more in the first or 8 meV in the second (16 after its first step), and that gain is counted. One that runs out of steps may have up to 50 meV left. The size correction (after Kumagai and Oba) uses a static permittivity of 17 to 22 by axis. Of the structures in PBEsol, 68 began from random distortions, at charges of +3, +2, +1, 0, −1, −2 and −3, and eight of these came to no usable end. Where PBEsol left other forms near the best there, the lowest few were relaxed in r²SCAN+rVV10 too. Last, eight in PBEsol began from the best structure of a nearby charge. That stage, with its finds carried to nearby charges, lowered the first supercell's own state by 0.13 eV at +3, 0.08 eV at +1 and 0.26 eV at 0. Since the first supercell's size can decide between close structures, three more of them, at charges of +3 and +2, were relaxed in r²SCAN+rVV10 in a larger one too. No clearly lower state came of that.", "Only the nearest neighbours are listed, so longer bonds may be left out.", "Every value leaves out spin–orbit coupling, which in r²SCAN+rVV10 hardly changes the host's gap.", "The host was relaxed with its symmetry kept. On a coarser k-mesh that both codes took, VASP's gap with the supercell's PAW files differs from our DFT code's in HSE06 by −0.006 eV (−0.4%), and in DD-RSH-CAM by +0.026 eV (+1.8%).", "DD-RSH-CAM's share of exact exchange comes from the electronic permittivity in r²SCAN, and wasn't made self-consistent. Fitted to the screening in the random-phase approximation on r²SCAN's bands, its inverse range is 1.24 Å⁻¹.", "The search can still miss a lower structure. In 91 settled defects of a random sample, twelve further random starting structures at each charge that they held lowered the least energy at some Fermi level by over 0.1 eV in 11, in r²SCAN's first supercell. The median of those falls was 0.4 eV (17% of the gap), and the largest 1.9 eV. Counting unstable charges too, 27 of 424 states fell by over 0.1 eV. This record's values include no such further random structures.", "At a charge of +3, +1 and 0, the stage with random starts replaced the search's earlier state, for a gain of under 0.5 eV. That earlier state may not have gone on to any larger supercell or hybrid, where it could be the lower. ", "To scale any error here, 0.1 eV is 6.9% of this crystal's gap in HSE06. The tests and other runs of ours that the methods' notes cite mostly used earlier builds of the programs."], "on r²SCAN+rVV10": ["Aligned by the mean electrostatic potential, HSE06's valence-band top lies 0.16 eV below r²SCAN+rVV10's, and its conduction-band bottom 0.19 eV above r²SCAN+rVV10's, whose gap is 1.10 eV with the supercell's settings. Unless it is said below, a deep level stays put while those edges move, so its depth changes by that edge's shift.", "With r²SCAN+rVV10, VASP also relaxed the states that are stable or nearly so in a larger supercell, of 144 atoms whose images lie 15.6 Å apart, and corrected them likewise. That changed their energies by +0.31 eV at +3, +0.01 eV at +2, +0.07 eV at +1, +0.02 eV at 0, −0.01 eV at −1, −0.01 eV at −2 and +0.02 eV at −3. In that cell they and the perfect crystal were last relaxed with four k-points in place of one, which by itself changed their energies by up to 0.04 eV. The results include those changes, while the structures and the relaxation that follows a capture are the first cell's. Any other charge takes the change of the nearest one that was repeated. Counting from the valence-band top, the first cell alone gave (+3/+1) at 0.10 eV; (+1/−1) at 0.30 eV; (−1/−2) at 0.70 eV; (−2/−3) at 0.94 eV.", "The level (+1/−1) takes more than one electron at once (negative U), and there the charge 0 lies 0.18 eV higher.", "At a charge of −3, it has 4 Ge at 2.08 to 2.12 Å, where S had 3 Ge at 2.44 Å, and one Ge atom has moved 1.4 Å towards the defect's site. At a charge of −2, with one unpaired electron and 40% of the atoms' spin on one B and two Ge, it has 4 Ge at 2.12 Å, where S had 3 Ge at 2.44 Å, and one Ge atom has moved 1.3 Å towards the defect's site. At a charge of −1, it has 4 Ge at 2.12 to 2.20 Å, where S had 3 Ge at 2.44 Å, and one Ge atom has moved 1.3 Å towards the defect's site. At a charge of +1, it has 3 Ge at 2.03 to 2.19 Å and 1 Se at 2.11 Å, where S had 3 Ge at 2.44 Å, and lies 1.2 Å off the site, and 2 Ge atoms have moved 0.8 to 0.9 Å off their sites.", "At a charge of +3 it or the atoms near it can rearrange, but the best such structure that was found misses being stable by 0.03 eV where it comes nearest: it has 2 Se at 2.05 Å and 2 Ge at 2.06 to 2.23 Å, where S had 3 Ge at 2.44 Å (of which 1 Ge is now 3.60 Å away), and lies 2.0 Å off the site, and one Ge atom has moved 1.2 Å off its site.", "These energies put the crystal 31 meV per atom above its competing phases of other formulas, so it is taken as level with them, which narrows the chemical potentials' range or fixes them.", "At a charge of −1 the defect can capture an electron from the conduction-band bottom, which frees 0.75 eV. The atoms then move, by 2.2 amu^½ Å in mass-weighted distance, and give 0.19 eV to phonons, so the emission peaks at 0.56 eV. Of that relaxation, 0.06 eV is the correction for the cell's size, mostly for the ions' polarisation beyond it. The motion and its forces are only those within the cell. By the forces that set off that motion, the phonons' mean energy is 25 meV, and so the Huang–Rhys factor is 7.6. That makes the band 0.16 eV wide at half its height in the cold, and 0.24 eV at 300 K. The two states' parabolas cross 0.42 eV up, which is the classical barrier to capture without light. Any error in HSE06's gap passes into these energies. Stiff modes rule the phonons' mean energy, so the Huang–Rhys factor is a lower bound. In our tests of an earlier version of this method in GaN, emission peaks were 0.15 to 0.9 eV too low, or 4 to 26% of its gap.", "The chemical potentials rest on energies at 0 K in r²SCAN+rVV10, by our DFT code, of the elements, the host and any competing phases, each relaxed within its symmetry and searched for lower magnetic states in small cells. Those phases were picked from lists of known and predicted crystals by earlier calculations and learned potentials' estimates, so one may have been missed. Unmeasured cells that seem to be only the host with a little of the guest weren't counted.", "The potentials depend on a compound of which our lists have no measured structure. If it isn't really so stable, the defect would usually cost less."], "on HSE06": ["Our DFT code then relaxed the perfect cell and nine of the defect's structures in HSE06, on the same lattice but without dispersion forces. The perfect cell's atoms moved by up to 0.02 Å, which gained 0.02 eV, and the defect's structures were given the same moves beforehand. The valence-band top and the gap of 1.47 eV are HSE06's by our DFT code for the crystal's own cell, whose atoms were relaxed likewise, but on a k-mesh and with its symmetry kept. That widened the gap by 0.01 eV.", "At each structure's end our DFT code searched for a lower electronic state, with the net spin free. The atoms were held in that search, so it can miss a state that is lower only once they have moved. For the states that count it found none more than 0.03 eV lower.", "With r²SCAN+rVV10, VASP also relaxed the states that are stable or nearly so in a larger supercell, of 144 atoms whose images lie 15.6 Å apart, and corrected them likewise. That changed their energies by +0.31 eV at +3, +0.01 eV at +2, +0.07 eV at +1, +0.02 eV at 0, −0.01 eV at −1, −0.01 eV at −2 and +0.02 eV at −3. In that cell they and the perfect crystal were last relaxed with four k-points in place of one, which by itself changed their energies by up to 0.04 eV. HSE06 wasn't run in that cell, and its energies at those charges are given the same changes. Any other charge takes the change of the nearest one that was repeated.", "As the Fermi level rises through the gap, the defect's charge goes from +3 to +1, then −1, then −2, then −3. (+3/+1) lies 0.08 eV above the valence-band top and 1.39 eV below the conduction-band bottom. It takes more than one electron at once (negative U), and there the charge +2 lies 0.14 eV higher. (+1/−1) lies 0.41 eV above the valence-band top and 1.05 eV below the conduction-band bottom. It takes more than one electron at once (negative U), and there the charge 0 lies 0.14 eV higher. (−1/−2) lies 0.73 eV above the valence-band top and 0.74 eV below the conduction-band bottom. (−2/−3) lies 0.97 eV above the valence-band top and 0.49 eV below the conduction-band bottom.", "Counting from the valence-band top, the study from r²SCAN+rVV10's energies, in HSE06's gap of 1.46 eV on r²SCAN's structure, has (+1/−1) at 0.26 eV; (−1/−2) at 0.71 eV; (−2/−3) at 0.96 eV.", "At a charge of −3, it has 4 Ge at 2.09 to 2.12 Å, where S had 3 Ge at 2.43 Å, and one Ge atom has moved 1.4 Å towards the defect's site. At a charge of −2, with one unpaired electron and 55% of the atoms' spin on one B and four Ge, it has 4 Ge at 2.10 to 2.14 Å, where S had 3 Ge at 2.43 Å, and one Ge atom has moved 1.3 Å towards the defect's site. At a charge of −1, it has 4 Ge at 2.10 to 2.22 Å, where S had 3 Ge at 2.43 Å, and one Ge atom has moved 1.3 Å towards the defect's site. At a charge of +1, it has 3 Ge at 2.01 to 2.19 Å and 1 Se at 2.11 Å, where S had 3 Ge at 2.43 Å, and lies 1.1 Å off the site, and 2 Ge atoms have moved 0.8 to 0.9 Å off their sites. At a charge of +3, it has 2 Ge at 2.03 to 2.23 Å and 2 Se at 2.04 Å, where S had 3 Ge at 2.43 Å (of which 1 Ge is now 3.60 Å away), and lies 2.0 Å off the site, and one Ge atom has moved 1.2 Å off its site.", "The defect's own relaxation in HSE06 gained 0.03 eV at +3, 0.04 eV at +2, 0.03 eV at +1, 0.01 eV at 0, 0.02 eV at −1, 0.02 eV at −2 and 0.02 eV at −3.", "At a charge of −1 the defect can capture an electron from the conduction-band bottom, which frees 0.74 eV. The atoms then move, by 2.4 amu^½ Å in mass-weighted distance, and give 0.21 eV to phonons, so the emission peaks at 0.53 eV. Of that relaxation, 0.06 eV is the correction for the cell's size, mostly for the ions' polarisation beyond it. The motion and its forces are only those within the cell. By the forces that set off that motion, the phonons' mean energy is 30 meV, and so the Huang–Rhys factor is 7.2. That makes the band 0.19 eV wide at half its height in the cold, and 0.26 eV at 300 K. The two states' parabolas cross 0.33 eV up, which is the classical barrier to capture without light. Any error in HSE06's gap passes into these energies. Stiff modes rule the phonons' mean energy, so the Huang–Rhys factor is a lower bound. This hybrid's light, as it's calculated here, wasn't checked against measurement.", "That near the valence-band top, and at so high a charge, (+3/+1) may not lie in the gap at all, given the error of the correction for the cell's size.", "No charge more positive than +3 was calculated, though it may reach one, so a level may be missing, and the formation energy too high.", "At a charge of +3 it has moved so far that it is really an interstitial beside a vacancy."], "on DD-RSH-CAM": ["Our DFT code then relaxed the perfect cell and nine of the defect's structures in DD-RSH-CAM, on the same lattice but without dispersion forces. The perfect cell's atoms moved by up to 0.02 Å, which gained 0.01 eV, and the defect's structures were given the same moves beforehand. The valence-band top and the gap of 1.41 eV are DD-RSH-CAM's by our DFT code for the crystal's own cell, whose atoms were relaxed likewise, but on a k-mesh and with its symmetry kept. That hardly changed the gap. DD-RSH-CAM's share of exact exchange falls from 100% at short range to 8% at long range, which is the inverse of the crystal's electronic permittivity, and is half way between at 0.4 Å.", "At each structure's end our DFT code searched for a lower electronic state, with the net spin free. The atoms were held in that search, so it can miss a state that is lower only once they have moved. For the states that count it found none more than 0.03 eV lower.", "With r²SCAN+rVV10, VASP also relaxed the states that are stable or nearly so in a larger supercell, of 144 atoms whose images lie 15.6 Å apart, and corrected them likewise. That changed their energies by +0.31 eV at +3, +0.01 eV at +2, +0.07 eV at +1, +0.02 eV at 0, −0.01 eV at −1, −0.01 eV at −2 and +0.02 eV at −3. In that cell they and the perfect crystal were last relaxed with four k-points in place of one, which by itself changed their energies by up to 0.04 eV. DD-RSH-CAM wasn't run in that cell, and its energies at those charges are given the same changes. Any other charge takes the change of the nearest one that was repeated.", "As the Fermi level rises through the gap, the defect's charge goes from +3 to +1, then −1, then −2, then −3. (+3/+1) lies 0.08 eV above the valence-band top and 1.33 eV below the conduction-band bottom. It takes more than one electron at once, but there the charge +2 lies 0.05 eV higher, so near that a negative U isn't shown. (+1/−1) lies 0.38 eV above the valence-band top and 1.04 eV below the conduction-band bottom. It takes more than one electron at once (negative U), and there the charge 0 lies 0.15 eV higher. (−1/−2) lies 0.75 eV above the valence-band top and 0.67 eV below the conduction-band bottom. (−2/−3) lies 0.99 eV above the valence-band top and 0.43 eV below the conduction-band bottom.", "Counting from the valence-band top, the study from r²SCAN+rVV10's energies, in HSE06's gap of 1.5 eV, has (+1/−1) at 0.26 eV; (−1/−2) at 0.71 eV; (−2/−3) at 0.96 eV. That puts (+1/−1) 1.20 eV, (−1/−2) 0.75 eV and (−2/−3) 0.49 eV below HSE06's conduction-band bottom.", "At a charge of −3, it has 4 Ge at 2.09 to 2.12 Å, where S had 3 Ge at 2.43 Å, and one Ge atom has moved 1.4 Å towards the defect's site. At a charge of −2, with one unpaired electron and 53% of the atoms' spin on one B and four Ge, it has 4 Ge at 2.11 to 2.15 Å, where S had 3 Ge at 2.43 Å, and one Ge atom has moved 1.3 Å towards the defect's site. At a charge of −1, it has 4 Ge at 2.11 to 2.22 Å, where S had 3 Ge at 2.43 Å, and one Ge atom has moved 1.3 Å towards the defect's site. At a charge of +1, it has 3 Ge at 2.02 to 2.19 Å and 1 Se at 2.11 Å, where S had 3 Ge at 2.43 Å, and lies 1.1 Å off the site, and 2 Ge atoms have moved 0.8 to 0.9 Å off their sites. At a charge of +3, it has 2 Se at 2.03 to 2.06 Å and 2 Ge at 2.05 to 2.24 Å, where S had 3 Ge at 2.43 Å (of which 1 Ge is now 3.60 Å away), and lies 2.0 Å off the site, and one Ge atom has moved 1.2 Å off its site.", "The defect's own relaxation in DD-RSH-CAM gained 0.03 eV at +3, 0.03 eV at +2, 0.02 eV at +1, 0.02 eV at 0, 0.03 eV at −1, 0.03 eV at −2 and 0.02 eV at −3.", "At a charge of −2 the defect can capture a hole from the valence-band top, which frees 0.75 eV. The atoms then move, by 2.4 amu^½ Å in mass-weighted distance, and give 0.16 eV to phonons, so the emission peaks at 0.59 eV. Of that relaxation, 0.04 eV is the correction for the cell's size, mostly for the ions' polarisation beyond it. The motion and its forces are only those within the cell. By the forces that set off that motion, the phonons' mean energy is 27 meV, and so the Huang–Rhys factor is 6.0. That makes the band 0.15 eV wide at half its height in the cold, and 0.22 eV at 300 K. The two states' parabolas cross 0.53 eV up, which is the classical barrier to capture without light. Any error in DD-RSH-CAM's gap passes into these energies. Stiff modes rule the phonons' mean energy, so the Huang–Rhys factor is a lower bound. This hybrid's light, as it's calculated here, wasn't checked against measurement.", "That near the valence-band top, and at so high a charge, (+3/+1) may not lie in the gap at all, given the error of the correction for the cell's size.", "No charge more positive than +3 was calculated, though it may reach one, so a level may be missing, and the formation energy too high.", "At a charge of +3 it has moved so far that it is really an interstitial beside a vacancy."]}, "run_times": ["HSE06 single point, with a search for lower states, in our DFT code (64 atoms): 12 s on one H200.", "HSE06 relaxation, with a search for lower states, in our DFT code (64 atoms): 19 s on one H200.", "HSE06 band edges of the host in our DFT code (16 atoms): 18 s on 16 vCPUs (AMD EPYC).", "HSE06 relaxation of the host's own cell in our DFT code (16 atoms): 236 s on 8 vCPUs (Intel Xeon).", "HSE06 band edges of the host in our DFT code (16 atoms): 35 s on 8 vCPUs (AMD EPYC).", "HSE06 relaxation, with a search for lower states, in our DFT code, 9 runs (64 atoms): 346 to 5,372 s each on 8 vCPUs (AMD EPYC, Intel Xeon).", "DD-RSH-CAM single point, with a search for lower states, in our DFT code (64 atoms): 27 s on one H200.", "DD-RSH-CAM relaxation, with a search for lower states, in our DFT code (64 atoms): 13 s on one H200.", "DD-RSH-CAM band edges of the host in our DFT code (16 atoms): 32 s on 16 vCPUs (AMD EPYC).", "DD-RSH-CAM relaxation of the host's own cell in our DFT code (16 atoms): 495 s on 8 vCPUs (Intel Xeon).", "DD-RSH-CAM band edges of the host in our DFT code (16 atoms): 177 s on 8 vCPUs (Intel Xeon).", "DD-RSH-CAM relaxation, with a search for lower states, in our DFT code, 9 runs (64 atoms): 371 to 9,487 s each on 8 vCPUs (AMD EPYC, Intel Xeon).", "HSE06 single point, with a search for lower states, in our DFT code (64 atoms): 449 s on 8 vCPUs (AMD EPYC).", "DD-RSH-CAM single point, with a search for lower states, in our DFT code (64 atoms): 148 s on 8 vCPUs (AMD EPYC).", "HSE06 single point of a reference in our DFT code, 2 runs (12 to 32 atoms): 18 to 44 s each on 8 vCPUs (AMD EPYC).", "r²SCAN+rVV10 single point, with a search for lower states, in our DFT code, 5 runs (64 atoms): 50 to 204 s each on 8 vCPUs (AMD EPYC, Intel Xeon).", "r²SCAN+rVV10 single point of a reference in our DFT code, 2 runs (12 to 32 atoms): 3 to 9 s each on 8 vCPUs (AMD EPYC, Intel Xeon).", "G₀W₀ of the host in our DFT code (16 atoms): 109 s on 16 vCPUs (Intel Xeon).", "G₀W₀ of a doped supercell in our DFT code, 3 runs (64 atoms): 200 to 277 s each on 16 vCPUs (Intel Xeon)."]}